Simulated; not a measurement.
{"formula": "C6H14MgN8O14", "space_group": "P-1", "property": "effective masses", "method": {"name": "r²SCAN+rVV10 without spin–orbit coupling or phonons, as the bare bands' conductivity masses, averaged over each edge's carriers at 300 K", "program": "The DFT code and BoltzTraP2 26.3.1"}, "notes": ["A carrier's mass is the harmonic mean over directions.", "The distance to the next band is the least at one k-point, among the states within 0.1 eV of the edge.", "Values are capped at 50 mₑ. A heavier mass is only rough, and the interpolation's noise can make it far too light.", "Coordinates of k are in the reciprocal axes of the conventional cell.", "The remaining notes are on the crystal's structure and ground state.", "In a crystal of molecules, the gap in r²SCAN+rVV10 was typically 35 to 45% narrower than by G₀W₀ in our tests."], "caution": "The crystal's structure or ground state is in some doubt; see the notes after the results.", "structure": {"cell": {"a": 6.138, "b": 7.788, "c": 8.955, "alpha": 76.14, "beta": 80.4, "gamma": 78.33}, "sites": [["Mg", "1a", 0, 0, 0], ["C", "2i", 0.2832, 0.6735, 0.4629], ["C", "2i", 0.3498, 0.6729, 0.6042], ["C", "2i", 0.4605, 0.2405, 0.44], ["O", "2i", 0.0662, 0.5427, 0.7531], ["O", "2i", 0.1512, 0.218, 0.9691], ["O", "2i", 0.1016, -0.0102, 0.7701], ["O", "2i", 0.1626, 0.1167, 0.4218], ["O", "2i", 0.2878, 0.8289, 0.0596], ["O", "2i", 0.3513, 0.5502, 0.8637], ["O", "2i", 0.3868, 0.1948, 0.2129], ["N", "2i", 0.2518, 0.5856, 0.7495], ["N", "2i", 0.3277, 0.1822, 0.3523], ["N", "2i", 0.4219, 0.7527, 0.3469], ["N", "2i", 0.4226, 0.1936, 0.5941], ["H", "2i", -0.0079, 0.0281, 0.3001], ["H", "2i", 0.0868, 0.3371, 0.9164], ["H", "2i", 0.1456, 0.6194, 0.4413], ["H", "2i", 0.2088, 0.0657, 0.7074], ["H", "2i", 0.2268, 0.2314, 0.0512], ["H", "2i", 0.3599, 0.8006, 0.1557], ["H", "2i", 0.3703, 0.7528, 0.9917]], "relaxed_in": "r²SCAN+rVV10", "starting_structure": "a measured one from the Crystallography Open Database"}, "values": {"electron_mass_mₑ": 5.2, "electron_masses_by_direction_mₑ": {"at 10° from a": 2.9, "at 14° from the normal to the ac plane": 6.7, "at 21° from c": 13}, "electron_density_of_states_mass_mₑ": 4.7, "effective_density_of_conduction_states_at_300_K_per_cm3": 2.6e+20, "conduction_bottom_at": "Γ", "distance_to_the_next_conduction_band_eV": 0.13, "hole_mass_mₑ": 10, "hole_masses_by_direction_mₑ": {"at 2° from [110]": 4.6, "at 16° from [1−10]": 13, "at 2° from the normal to the ab plane": "over 50"}, "hole_density_of_states_mass_mₑ": 12, "effective_density_of_valence_states_at_300_K_per_cm3": 9.8e+20, "valence_top_at": "zone-boundary point k = (0, 0.5, 0.5)", "distance_to_the_next_valence_band_eV": 0.0}, "ground_state": {"method": "r²SCAN+rVV10", "program": "dft", "energy_above_hull_meV_per_atom": 464, "magnetic_order": "none"}, "notes_on_the_results": {"notes": ["Holes, whose edge lies at the zone-boundary point k = (0, 0.5, 0.5): 4.58 mₑ at 2° from [110], 13.4 at 16° from [1−10] and 170 at 2° from the normal to the ab plane, with a harmonic mean of 10.0. Their density-of-states mass, with all bands and valleys, is 11.5 mₑ. At the edge's own wavevector, the next band lies 0.13 eV lower. Among the states within 0.1 eV of the edge, that vertical distance falls to zero.", "The remaining notes are on the crystal's structure and ground state.", "The crystal's relaxation moved far from the starting structure."], "on_the_method": {"known_error": "We have no test on crystals of molecules or on bands as narrow as its electrons' and holes', whose masses depend strongly on the functional, and whose real carriers often hop as small polarons."}}, "run_times": {"this_property": ["r²SCAN+rVV10 single point with band energies, 5 runs (43 atoms, 24 k-points): from 8 s (bands at 1 k-point) to 33 s (bands at 320 k-points) on 16 vCPUs (AMD EPYC), summing to 1.8 min.", "BoltzTraP2, band interpolation and Boltzmann transport (43 atoms, 11 bands, 324 irreducible k-points): 5 s on 4 vCPUs (Intel Xeon).", "Together these used 29 vCPU-minutes."]}}